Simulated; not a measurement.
{"formula": "BaMnO2Br", "space_group": "Cmcm", "property": "lattice thermal conductivity", "of": {"temperature_K": 600}, "method": {"name": "the phonons' Boltzmann equation with three-phonon, four-phonon and isotope scattering but none by spins, and wave-like tunnelling between branches, on forces from r²SCAN+U", "program": "The DFT code, phono3py 4.13 and FourPhonon 1.3, with our own scripts for the force constants", "known_error": "In our test of r²SCAN near 300 K on 7 crystals with such strongly damped phonons, it was typically a factor of 1.4 from the measured value, and mostly too low. None of those was a metal or a magnet, or held hydrogen."}, "notes": ["The crystal is taken as perfectly ordered, and any mixing of its elements on one kind of site, as in a solid solution, would usually lower the conductivity, and greatly if their masses differ widely.", "The conductivity is a mean over directions, for the perfect lattice as it is at 0 K, whether or not that survives to this temperature.", "The force constants were fitted to the forces in 128 randomly displaced supercells, with Born charges found by perturbation theory with PBEsol+U, on the crystal as relaxed in that, with a U of 3.9 eV on Mn.", "The forces are those of the antiferromagnetic state that was calculated, at 0 K. Heat that the spins carry is left out, and so is their scattering of phonons. That scattering would lower the lattice's part, above all where the spins are disordered. In our test at 300 K, MnF₂, MnO and MnTe, and NiO and Fe₂O₃ with a U, came out at 0.7 to 1.4 times their measured conductivities, but Cr₂O₃ at 3.4 times.", "The strongest bonds set the cubic forces' share, which says little of a loosely held atom.", "The carriers' medians are weighted by the heat that each mode carries, and that of the free path needn't be the product of the other two. These medians follow whichever modes still carry the heat, so more scattering can raise them.", "The carriers' speed along a direction is only its part that way, and the figures that name no direction are of the mean.", "Branches are counted from the lowest at each wavevector.", "The phonons' mesh has 990 wavevectors, and a listed mode's share of the heat is that of all its equivalent wavevectors together. The modes nearest Γ also stand for the longer waves that the mesh misses, so their shares, and those of the lowest frequencies, depend on the mesh. The four-phonon rates are sampled at random, so the lifetime and share of a mode that is scattered mostly that way can be far off.", "Tunnelling between branches is in the conductivity, and is left out of the shares of the heat and of the medians.", "The heat capacity and the diffusivity too are the vibrations' alone.", "Wavevectors q are in the reciprocal axes of the conventional cell. After ≡ comes the shortest equivalent one.", "The remaining notes are on the crystal's structure and ground state.", "In our tests on oxides, the gap in r²SCAN with a U missed measured ones by 0.5 eV on average, and was about as often too wide as too narrow.", "r²SCAN+U can choose the wrong magnetic order, or give one to a crystal that really has none."], "caution": "Some of these results are doubtful; see the notes after them.", "values": {"conductivity_W_per_m_K": 2.4, "conductivity_by_axis_W_per_m_K": {"a": 1.9, "b": 0.68, "c": 4.6}, "isotopically_pure_conductivity_W_per_m_K": 2.4, "conductivity_in_100_nm_grains_W_per_m_K": 2.2, "conductivity_by_axis_within_one_100_nm_grain_W_per_m_K": {"a": 1.6, "b": 0.58, "c": 4.3}, "frequency_below_which_heat_is_carried_in_100_nm_grains_cm-1": {"50%": 108, "90%": 499}, "percent_of_heat_by_the_lowest_three_branches_in_100_nm_grains": 37, "lattice_thermal_diffusivity_mm2_per_s": 1.3, "isochoric_heat_capacity_MJ_per_m3_K": 1.78, "heat_carriers": {"median_free_path_nm": 5.1, "median_speed_km_per_s": 2.5, "median_lifetime_ps": 1.5, "percent_of_heat_capacity_that_carries_half_the_heat": 5.9}, "heat_carriers_along_the_best_direction": {"median_speed_km_per_s": 3.0, "median_lifetime_ps": 0.9, "percent_of_heat_capacity_that_carries_half_the_heat": 3.6}, "heat_carriers_along_the_worst_direction": {"median_speed_km_per_s": 1.3, "median_lifetime_ps": 5.5, "percent_of_heat_capacity_that_carries_half_the_heat": 0.66}, "frequency_below_which_heat_is_carried_cm-1": {"50%": 85, "90%": 357}, "percent_of_heat_by_frequency_cm-1": {"0 to 100": 53, "100 to 200": 9, "200 to 300": 22, "300 to 400": 6, "400 to 500": 1, "500 to 600": 6, "over 600": 4}, "percent_of_heat_by_branch": {"1": 13, "2": 17, "3": 13, "4": 2, "5": 1, "6": 3, "7 to 30": 52}, "modes_that_carry_the_most_heat": [{"branch": 2, "at": "q = (0, 0, 1/11)", "equivalent_wavevectors": 2, "frequency_cm-1": 13, "speed_km_per_s": 2.4, "lifetime_ps": 80, "percent_of_heat": 1.4}, {"branch": 2, "at": "q = (1/9, 0, 0)", "equivalent_wavevectors": 2, "frequency_cm-1": 14, "speed_km_per_s": 2.2, "lifetime_ps": 63, "percent_of_heat": 1.2}, {"branch": 3, "at": "q = (1/9, 1/5, 0)", "equivalent_wavevectors": 4, "frequency_cm-1": 32, "speed_km_per_s": 4.3, "lifetime_ps": 9.6, "percent_of_heat": 1.1}, {"branch": 3, "at": "q = (1/9, 1/5, 1/11)", "equivalent_wavevectors": 8, "frequency_cm-1": 40, "speed_km_per_s": 3.8, "lifetime_ps": 6.6, "percent_of_heat": 1.0}, {"branch": 3, "at": "q = (1/9, 0, 0)", "equivalent_wavevectors": 2, "frequency_cm-1": 29, "speed_km_per_s": 4.6, "lifetime_ps": 11, "percent_of_heat": 0.9}, {"branch": 2, "at": "q = (0, 1/5, 1/11)", "equivalent_wavevectors": 4, "frequency_cm-1": 15, "speed_km_per_s": 2.1, "lifetime_ps": 33, "percent_of_heat": 0.8}, {"branch": 3, "at": "q = (1/9, 0, 1/11)", "equivalent_wavevectors": 4, "frequency_cm-1": 37, "speed_km_per_s": 4.0, "lifetime_ps": 7.3, "percent_of_heat": 0.7}, {"branch": 1, "at": "q = (0, 1/5, 0)", "equivalent_wavevectors": 2, "frequency_cm-1": 8, "speed_km_per_s": 1.7, "lifetime_ps": 82, "percent_of_heat": 0.7}], "heat_capacity_weighted_anharmonic_linewidth_percent_of_frequency": 4.1, "that_linewidth_without_four_phonon_scattering_percent": 2.6, "cubic_forces_at_classical_thermal_displacements_percent_of_harmonic": 25, "four_phonon_percent_of_heat_carrying_phonons_scattering": 25, "tunnelling_percent_of_conductivity": 10}, "structure": {"cell": {"a": 6.019, "b": 13.29, "c": 5.529}, "sites": [["Ba", "4c", 0, 0.1175, 0.25], ["Mn", "4c", 0, 0.4948, 0.25], ["O", "8e", 0.286, 0, 0], ["Br", "4c", 0, 0.7359, 0.25]], "relaxed_in": "r²SCAN+U (U = 1.7 eV on Mn)", "starting_structure": "a calculated one from the Alexandria database"}, "ground_state": {"method": "r²SCAN+U", "program": "dft", "energy_above_hull_meV_per_atom": 0, "magnetic_order": "antiferromagnetic"}, "notes_on_the_results": {"notes": ["The conductivity would be 43% higher without four-phonon scattering, and 2% lower in the relaxation-time approximation.", "Our own correction for the longest sound waves, which phono3py's mesh samples poorly, gives 5% of the conductivity.", "The grains' walls are taken to scatter every phonon. The conductivity in grains includes 0.24 W/(m K) of tunnelling, which was calculated again with the walls' scattering added to the modes' widths. The values by axis within one grain include tunnelling.", "Tunnelling isn't calculated again for the mean values without four-phonon scattering and with one isotope of each element, but is held at 0.24 W/(m K).", "By the fitted force constants, the lowest optical mode at Γ is 65 cm⁻¹, moving the atoms mostly along c, with 41% of its kinetic energy on Br, 35% on Mn and 23% on O; and the lowest mode of the waves that double the cell, at the zone-boundary point q = (1, 0, 0) ≡ (0, 1, 0), is 28 cm⁻¹, moving the atoms mostly along c, with 41% of its kinetic energy on Ba, 32% on Mn and 19% on O. Under 40 cm⁻¹ the fit can be off by tens of cm⁻¹, and can hide a weak instability. A mode can be low because its atoms are heavy, so these shares needn't show which atom is held most loosely.", "At 600 K its phonons are strongly damped. Heat then also shifts their frequencies, which is left out, and can change the value by a third or more.", "A separate calculation of its harmonic spectrum, by frozen waves, found no imaginary mode at its own wavevectors."]}, "run_times": {"this_property": ["Drawing of randomly displaced supercells: 1 s on 4 vCPUs (AMD EPYC).", "r²SCAN+U single point, 96 runs (spin-polarised): from 9 s (40 atoms, 4 k-points) to 54 s (50 atoms, 6 k-points) on 16 vCPUs, summing to 32 min.", "r²SCAN+U single point, 36 runs (spin-polarised): from 18 s (30 atoms, 4 k-points) to 63 s (50 atoms, 2 k-points) on 4 vCPUs, summing to 18 min.", "PBEsol+U single point, 5 runs (10 atoms, spin-polarised): from 10 s (36 k-points, light settings) to 33 s (200 k-points) on 4 vCPUs (Intel Xeon), summing to 98 s.", "PBEsol+U search for the lowest filling of the orbitals, 2 runs (10 atoms, 3×3×3 k-mesh, spin-polarised, light settings): 13 to 16 s each on 4 vCPUs (Intel Xeon).", "PBEsol+U relaxation (10 atoms, 48 k-points, spin-polarised, 6 steps): 49 s on 4 vCPUs (Intel Xeon).", "PBEsol+U single point with band energies (10 atoms, 200 k-points, bands at 59 k-points, spin-polarised): 29 s on 16 vCPUs (Intel Xeon).", "PBEsol+U single point with band energies, 2 runs (10 atoms, 200 k-points, spin-polarised): 53 s (bands at 17 k-points) and 53 s (bands at 22 k-points) on 4 vCPUs (Intel Xeon).", "PBEsol+U DFPT permittivity and Born charges with their ground state (10 atoms, 48 k-points, further k-points of its own for the field's response, spin-polarised): 22 s on 16 vCPUs (Intel Xeon).", "phono3py and FourPhonon, phonon Boltzmann transport with three-phonon scattering and randomly sampled four-phonon processes, after a fit of force constants to given forces (10 atoms, 990 three-phonon q-points): 4.1 min on 16 vCPUs (AMD EPYC).", "Together these used 11 vCPU-hours."]}}